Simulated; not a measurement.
{"formula": "Fe5Pt", "space_group": "Cmmm", "property": "plasma frequency and Fermi velocity", "method": {"name": "r²SCAN", "program": "The DFT code and BoltzTraP2 26.3.1", "known_error": "In our tests on 28 metals, its plasma frequencies missed the measured ones by 13% in the median and were mostly too high, most of all in the magnets Fe and FeSn, at 1.7 and 2.6 times the measured."}, "notes": ["BoltzTraP2 interpolated the bands from 1128 irreducible k-points. The sums over the Fermi surface are at 300 K, without spin–orbit coupling. The plasma frequency is Drude's, unscreened. All electrons are taken to have one mean free path λ, which isn't calculated. Correlations that make electrons heavier are left out.", "These are the figures of the magnetic order that is given, and can change much with that order.", "The remaining notes are on the crystal's structure and ground state.", "r²SCAN can give a metal moments that are too large, or that the real one lacks, and can choose the wrong order."], "values": {"plasma_frequency_eV": 6.08, "rms_fermi_velocity_1e5_m_per_s": 6.83, "resistivity_times_mean_free_path_1e-16_ohm_m2": 11.0, "lowest_plasma_frequency_eV": 5.94, "highest_plasma_frequency_eV": 6.15, "resistivity_times_mean_free_path_along_best_axis_1e-16_ohm_m2": 10.4, "resistivity_times_mean_free_path_along_worst_axis_1e-16_ohm_m2": 11.3, "spin_polarisation_of_current_percent": 60}, "structure": {"cell": {"a": 4.123, "b": 8.865, "c": 4.116}, "sites": [["Fe", "2a", 0, 0, 0], ["Fe", "4i", 0, 0.3279, 0], ["Fe", "4j", 0, 0.17, 0.5], ["Pt", "2c", 0.5, 0, 0.5]], "relaxed_in": "r²SCAN", "starting_structure": "a calculated one from the Alexandria database"}, "ground_state": {"method": "r²SCAN", "program": "dft", "energy_above_hull_meV_per_atom": 0, "magnetic_order": "ferromagnetic"}, "notes_on_the_results": {"notes": ["The plasma frequency is 6.15 eV along a, 6.14 along b and 5.94 along c, with a root mean square of 6.08.", "The resistivity times λ is 10.4 × 10⁻¹⁶ Ω m² along a, 11.3 along b and 11.3 along c, with a harmonic mean of 11.0.", "The mean plasma frequency is 5.44 eV for the majority spin and 2.71 eV for the minority spin, which add in squares. In these sums the two spins have 0.13 and 0.25 states per eV and atom, with root-mean-square velocities of 10.3 and 3.78 × 10⁵ m/s. With one relaxation time, the current's spin polarisation is 60%, in favour of the majority spin."]}, "run_times": {"this_property": ["r²SCAN single point with band energies, 6 runs (6 atoms, 1,152 k-points, spin-polarised): from 15 s (bands at 170 k-points) to 34 s (bands at 564 k-points) on 16 vCPUs, summing to 2.2 min.", "BoltzTraP2, band interpolation and Boltzmann transport, 3 runs (6 atoms, 13 bands): from 21 s (434 irreducible k-points) to 26 s (170 irreducible k-points) on 4 vCPUs (AMD EPYC), summing to 70 s.", "Together these used 40 vCPU-minutes."]}}